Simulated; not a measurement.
{"material": "amorphous Si₅₆B₄₄ oxynitride with 54% N", "family": "silicate glasses and oxynitrides", "design": {"base": "Si", "second": "B", "second_percent": 44, "third": null, "third_percent": 0, "fourth": null, "fourth_percent": 0, "nitrogen": 54}, "nominal_atomic_percent": {"B": 18.32, "N": 31.51, "O": 26.85, "Si": 23.32}, "method": "One cell of this glass, which learned potentials quenched from the melt and DFT then relaxed. One cell's values scatter about the glass's. Springs kept the hot anions from pairing. So fast a quench leaves more disorder than a real glass has, and the composition may really crystallise or unmix. VASP then calculated the cells in r²SCAN+rVV10 at one k-point, without spin. A cell counts as relaxed if no force is over 0.15 eV/Å. A learned potential proposes how the ions follow a strain or a field, and directions in which it slides are pinned. That can leave one cell's modulus a fifth too high. The moduli are Voigt's averages, an upper bound. Neighbours are counted within 1.32 times the cation's usual distance to its three nearest anions, and their means are over the cations. The mean bond length averages each kind of bond's median. The formation energy is from the elements' crystals and molecules, whose runs had their own cutoff and k-meshes, with no correction. The electrons' responses are plain r²SCAN's. The spectrum is of independent electrons on a finer mesh, with the empty bands raised by HSE06's shift. Tauc's line is fitted where α is 30,000 to 200,000 per cm, and no gap is given where it ends well below the cells' lowest transitions. The index is at 633 nm, from ε∞ in a finite field, with that spectrum's dispersion.", "check_against_measurements": {"summary": "Against measurements on dense films and bulk glasses of oxides and oxynitrides, this method's mean error, and its root-mean-square error in a change, were: density 1% low and 5% (45 cases); Young's modulus 18% low and 21% (29 cases); index 1% high and 3% (34 cases); dielectric constant κ 3% low and 37% (76 cases); Tauc gap 13% low and 23% (31 cases, and 1 with no value). Over amorphous materials of all sorts, they were 1% high and 2% for 50 bond lengths, and 1% high and 13% for 53 coordination numbers. No formation energy or thermal conductivity was compared.", "properties": {"density": {"bar": "met", "least_change_taken_as_resolved": "12%"}, "Young's modulus": {"bar": "missed, with an error in a change of 21% (23% among films), against a bar of 11% and 64% for predicting no change", "least_change_taken_as_resolved": "26%"}, "refractive index": {"bar": "missed, with an error in a change of 4.1% among films, against a bar of 3.5% and 19% for predicting no change", "least_change_taken_as_resolved": "7%"}, "dielectric constant κ": {"bar": "missed, with an error in a change of 37% (45% among films), against a bar of 15% and 90% for predicting no change", "least_change_taken_as_resolved": "57%"}, "Tauc gap": {"bar": "missed, with an error in a change of 23%, against a bar of 9% and 39% for predicting no change", "least_change_taken_as_resolved": "26%"}, "mean bond length": {"bar": "missed, with an error in a change of 2.7% among films, against a bar of 2% and 22% for predicting no change", "least_change_taken_as_resolved": "4%"}, "mean coordination number": {"bar": "missed, with an error in a change of 13% (15% among films), against a bar of 10% and 69% for predicting no change", "least_change_taken_as_resolved": "17%"}}}, "atoms_in_the_cell": {"B": 18, "N": 30, "O": 26, "Si": 22}, "density_g_per_cm3": 2.562, "youngs_modulus_gpa": 143.152, "mean_coordination": 3.6, "mean_bond_length_angstrom": 1.594, "formation_energy_ev_per_atom": -1.714, "static_dielectric_constant": 5.932, "refractive_index": 1.782, "tauc_gap_ev": 4.67, "bulk_modulus_gpa": 94.083, "shear_modulus_gpa": 57.426, "electronic_dielectric_constant": 3.105, "hse06_gap_between_levels_at_gamma_ev": 4.286, "failures": [], "structure_from_the_learned_potential": {"cubic_cell_side_angstrom": 10.218, "positions_angstrom": {"B": [[4.272, 3.423, 4.12], [3.056, 9.795, 6.782], [9.796, 1.326, 7.723], [1.985, 3.579, 5.809], [0.527, 5.814, 4.118], [6.714, 2.772, 8.071], [8.624, 5.598, 4.861], [6.378, 1.448, 6.793], [9.607, 0.267, 5.16], [0.16, 1.009, 2.827], [2.893, 6.952, 7.686], [8.871, 0.349, 0.893], [3.798, 9.0, 3.312], [2.069, 1.423, 5.818], [1.715, 9.335, 2.209], [10.125, 2.371, 6.299], [9.767, 7.756, 5.514], [6.891, 7.848, 9.061]], "N": [[6.891, 6.671, 8.184], [1.481, 8.121, 1.479], [1.125, 2.507, 5.549], [5.234, 0.656, 0.692], [6.797, 2.802, 6.62], [4.128, 2.477, 2.964], [9.718, 1.31, 1.448], [7.484, 5.332, 5.775], [0.788, 7.028, 4.94], [6.72, 6.829, 2.644], [3.119, 9.966, 2.3], [1.511, 2.639, 9.655], [6.204, 0.35, 5.932], [5.08, 4.84, 7.0], [2.433, 0.872, 7.14], [2.038, 4.295, 7.126], [3.22, 3.921, 5.057], [6.468, 9.141, 8.597], [9.694, 4.923, 4.354], [9.302, 7.271, 6.976], [9.951, 2.83, 7.669], [1.369, 2.058, 2.553], [6.2, 1.453, 8.279], [5.323, 5.445, 10.048], [8.558, 7.132, 4.8], [9.415, 1.113, 6.353], [0.124, 5.328, 9.089], [3.153, 7.732, 3.598], [9.4, 6.65, 1.325], [3.912, 6.72, 8.601]], "O": [[3.173, 6.074, 1.243], [6.427, 1.314, 3.189], [6.17, 3.14, 1.261], [0.764, 9.893, 2.889], [4.888, 9.44, 3.933], [3.226, 6.611, 6.263], [7.422, 9.319, 3.8], [2.71, 0.127, 9.79], [7.835, 5.087, 0.651], [9.59, 1.048, 4.014], [0.223, 0.517, 8.636], [4.242, 9.336, 7.261], [6.99, 3.73, 8.974], [7.846, 0.687, 0.047], [0.001, 3.974, 1.17], [2.392, 9.004, 5.898], [7.142, 7.71, 0.164], [1.639, 7.302, 7.883], [6.422, 7.965, 6.085], [9.057, 9.238, 1.242], [9.828, 9.173, 5.307], [1.457, 5.663, 3.059], [2.784, 0.979, 4.721], [4.29, 8.288, 0.497], [5.538, 3.863, 4.43], [10.076, 8.041, 9.436]], "Si": [[3.855, 9.858, 0.641], [6.469, 4.271, 0.19], [6.247, 0.102, 4.228], [10.107, 8.092, 0.824], [7.456, 7.734, 3.765], [5.478, 1.89, 2.001], [2.767, 1.46, 3.149], [3.502, 4.901, 6.43], [7.661, 6.848, 6.594], [2.318, 7.61, 5.116], [0.891, 3.839, 8.431], [5.84, 9.209, 6.967], [4.125, 6.682, 0.109], [0.663, 2.498, 1.055], [5.419, 5.844, 8.334], [6.282, 4.203, 5.856], [6.436, 0.379, 9.574], [7.671, 6.706, 1.321], [9.609, 5.217, 0.433], [0.091, 6.942, 8.275], [1.777, 1.082, 8.813], [2.268, 6.844, 2.351]]}}, "structure_relaxed_by_dft": {"cubic_cell_side_angstrom": 10.223, "positions_angstrom": {"B": [[4.273, 3.429, 4.114], [3.072, 9.799, 6.794], [9.78, 1.352, 7.727], [1.973, 3.58, 5.794], [0.545, 5.808, 4.142], [6.703, 2.774, 8.066], [8.657, 5.572, 4.888], [6.387, 1.444, 6.788], [9.593, 0.278, 5.169], [0.158, 1.011, 2.827], [2.891, 6.965, 7.683], [8.87, 0.341, 0.901], [3.824, 9.0, 3.306], [2.057, 1.406, 5.822], [1.722, 9.336, 2.234], [10.103, 2.397, 6.304], [9.785, 7.773, 5.519], [6.904, 7.846, 9.051]], "N": [[6.894, 6.675, 8.174], [1.474, 8.125, 1.501], [1.122, 2.49, 5.574], [5.221, 0.658, 0.687], [6.79, 2.797, 6.612], [4.137, 2.476, 2.962], [9.744, 1.29, 1.432], [7.495, 5.33, 5.78], [0.805, 7.038, 4.945], [6.718, 6.839, 2.648], [3.134, 9.966, 2.307], [1.511, 2.646, 9.649], [6.197, 0.348, 5.93], [5.083, 4.835, 6.999], [2.425, 0.851, 7.15], [2.037, 4.297, 7.13], [3.219, 3.929, 5.052], [6.489, 9.146, 8.593], [9.748, 4.907, 4.43], [9.302, 7.295, 6.991], [9.937, 2.859, 7.675], [1.386, 2.072, 2.548], [6.218, 1.45, 8.282], [5.326, 5.452, 10.052], [8.582, 7.12, 4.795], [9.384, 1.137, 6.354], [0.132, 5.348, 9.102], [3.17, 7.734, 3.582], [9.389, 6.65, 1.332], [3.899, 6.699, 8.6]], "O": [[3.161, 6.063, 1.229], [6.443, 1.303, 3.176], [6.172, 3.144, 1.261], [0.777, 9.908, 2.912], [4.903, 9.445, 3.946], [3.233, 6.613, 6.254], [7.442, 9.318, 3.808], [2.679, 0.116, 9.813], [7.83, 5.088, 0.642], [9.576, 1.054, 4.012], [0.22, 0.537, 8.628], [4.249, 9.336, 7.295], [6.969, 3.74, 8.968], [7.832, 0.685, 0.075], [10.182, 3.957, 1.158], [2.435, 9.01, 5.885], [7.127, 7.702, 0.159], [1.638, 7.321, 7.874], [6.419, 7.968, 6.08], [9.043, 9.235, 1.264], [9.838, 9.189, 5.319], [1.459, 5.662, 3.059], [2.805, 1.0, 4.728], [4.275, 8.289, 0.481], [5.539, 3.871, 4.429], [10.093, 8.057, 9.462]], "Si": [[3.844, 9.859, 0.647], [6.464, 4.271, 0.183], [6.264, 0.097, 4.23], [10.104, 8.098, 0.847], [7.479, 7.731, 3.76], [5.482, 1.885, 1.997], [2.777, 1.462, 3.152], [3.5, 4.9, 6.436], [7.665, 6.862, 6.587], [2.338, 7.621, 5.102], [0.89, 3.856, 8.438], [5.846, 9.215, 6.972], [4.119, 6.678, 0.1], [0.666, 2.499, 1.053], [5.431, 5.841, 8.332], [6.291, 4.204, 5.854], [6.436, 0.375, 9.577], [7.661, 6.71, 1.321], [9.605, 5.224, 0.437], [0.091, 6.969, 8.286], [1.777, 1.083, 8.817], [2.27, 6.842, 2.347]]}}, "run_times": ["melt and quench on the learned potential PET-MAD-S 1.6 (with VASP's single points, to correct its pressure), 6 runs (96 to 103 atoms): 6,275 to 7,249 s each on 4 vCPUs (AMD EPYC).", "r²SCAN+rVV10 relaxation in VASP, 6 runs (96 to 103 atoms): 212 to 2,183 s each on 16 vCPUs (AMD EPYC, Intel Xeon).", "r²SCAN response to a field in VASP, 4 runs (96 to 101 atoms): 585 to 920 s each on 16 vCPUs (AMD EPYC, Intel Xeon).", "r²SCAN+rVV10 force constants in VASP, 4 runs (96 to 101 atoms): 418 to 1,001 s each on 16 vCPUs (AMD EPYC).", "r²SCAN+rVV10 elastic constants in VASP, 6 runs (96 to 103 atoms): 452 to 676 s each on 16 vCPUs (AMD EPYC, Intel Xeon).", "HSE06 levels in VASP, 4 runs (96 to 101 atoms): 59 to 152 s each on 16 vCPUs (AMD EPYC, Intel Xeon).", "r²SCAN optical spectrum in VASP, 4 runs (96 to 101 atoms): 306 to 554 s each on 16 vCPUs (AMD EPYC, Intel Xeon)."]}